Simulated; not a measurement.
{"formula": "CsPrS2", "space_group": "R-3m", "property": "point defect", "of": {"defect": "F on S's site"}, "method": {"name": "HSE06 supercell at one k-point, with the atoms held where r²SCAN+rVV10 left them after a search in PBEsol, and corrected for its size", "program": "VASP 6.6.1, with our DFT code for the band gap and the permittivities, and pydefect 0.10.1 for the correction"}, "notes": ["Charges from +1 to −1 were calculated, in a supercell of 48 atoms whose images lie 12.0 Å apart. There, at one mean-value k-point, away from Γ, VASP relaxed ten defect structures with PBEsol, and then, with r²SCAN+rVV10, the best at each charge that the defect held. A relaxation stops, often at its first step in the second functional, once it is predicted to gain under 4 meV more in the first or 8 meV in the second, and that gain is counted. One that runs out of steps may have up to 50 meV left. The size correction (after Kumagai and Oba) uses a static permittivity of 8.7 to 14.5 by axis.", "Only the nearest neighbours are listed, so longer bonds may be left out.", "The remaining notes are on the crystal's structure and ground state.", "Pr is calculated as trivalent, with its 4f electrons held in the core, so their moment and levels are left out. Its PAW file is pslibrary's, regenerated with an added f projector that was set by agreement with VASP.", "The gap in r²SCAN+rVV10 is usually too narrow, but the 4f levels that are left out, above all Pr's and Tb's, can really lie inside a wide gap, and make the real one narrower still."], "caution": "Some of these results are doubtful; see the notes after them.", "structure": {"cell": {"a": 4.242, "c": 24.194}, "sites": [["Cs", "3a", 0, 0, 0], ["Pr", "3b", 0, 0, 0.5], ["S", "6c", 0, 0, 0.23]], "relaxed_in": "r²SCAN+rVV10", "starting_structure": "a calculated one from the Materials Project"}, "values": {"host_band_gap_eV": 3.01, "stable_charges": [1, 0], "further_charges_may_be_stable": true, "transition_levels": [{"charges": "+1/0", "above_valence_band_eV": 2.96, "below_conduction_band_eV": 0.04, "kind": "shallow donor"}]}, "ground_state": {"method": "r²SCAN+rVV10", "program": "our DFT code", "energy_above_hull_meV_per_atom": 0, "magnetic_order_without_4f_moments": "none"}, "notes_on_the_results": {"notes": ["VASP then ran HSE06 on two of the defect's structures and on the perfect cell, with the atoms held. Those are the states that were stable in r²SCAN or might become so, and the hybrid hasn't tested any other charge. The valence-band top is the perfect cell's highest level, moved by r²SCAN's step from its k-point to the true top, and the gap of 3.0 eV is HSE06's by our DFT code. The 4f electrons of Pr are held in the core, so any band edge, level or trapping that they would bring is left out.", "As the Fermi level rises through the gap, the defect's charge goes from +1 to 0. (+1/0) is shallow: no deeper state of its electron was found, and a hydrogen-like model with a calculated band mass of 0.5 free-electron masses binds it by roughly 0.045 eV. No negative state was found to be stable in the gap.", "Counting from the valence-band top, the study from r²SCAN+rVV10's energies, in the same gap, has (+1/0) shallow, about 0.045 eV from the conduction-band bottom by a hydrogen-like model.", "At a charge of +1, it has 3 Pr at 2.60 Å, where S had 3 Pr at 2.89 Å and 3 Cs at 3.50 Å (of which 3 Cs are now 4.06 Å away), and lies 0.7 Å off the site.", "In HSE06 some of the charge is in a band at a charge of 0, so that state is left out.", "At a charge of −1 the extra electrons spread widely from each of the search's usual starting structures that settled in PBEsol, whose conduction band lies too low. So four distorted starting structures were relaxed again at a k-point where that band lies 0.29 eV higher. None gave a settled structure with those electrons localised in the gap. A DX centre isn't ruled out.", "These further numbers aren't settled. A state at a charge of 0 isn't counted, since some of the charge is in a band. If it is counted, then by HSE06's own states, at +1 and 0, (+1/0) lies 0.01 eV inside the conduction band. The energy of so spread an electron depends on the cell. At its one k-point, the perfect crystal's lowest empty level lies 0.22 eV above the conduction-band bottom, and the electron gains up to 0.09 eV by exchange with itself.", "A shallow level's depth isn't the hybrid's own, since the model takes its mass and permittivity from the study in r²SCAN. HSE06 often makes so wide a gap too narrow, by a few tenths of an eV or, in the widest, by over 2 eV, so levels may lie further from one edge or both than is given, and one just inside the true gap may be missed.", "Another form of this crystal is 3 meV per atom lower, so this one may be unstable to a distortion that this supercell can't hold."], "on_the_method": {"known_error": "Twenty donors' levels were 0.13 eV from measured ones on average, but the eight deeper than 0.1 eV were 0.3 off and the worst 1.2."}}, "run_times": {"this_property": ["Our DFT code, r²SCAN single point, 2 runs (4 atoms): 6 s (81 k-points) and 9 s (392 k-points) on 4 vCPUs (Intel Xeon).", "Our DFT code, r²SCAN single point with band energies, 3 runs (4 atoms): from 6 s (81 k-points, bands at 50 k-points) to 6 s (196 k-points, bands at 4 k-points) on 4 vCPUs (Intel Xeon), summing to 18 s.", "Our DFT code, HSE06 single point with band energies (4 atoms, 81 k-points, bands at 1 k-point): 16 s on 16 vCPUs (Intel Xeon).", "Our DFT code, r²SCAN DFPT Γ-point phonons, permittivity and Born charges with their ground state (4 atoms, 196 k-points, 256-point k-mesh for the field's response in a reduced basis, 672-point k-mesh for the sum of the electric susceptibility): 1.8 min on 16 vCPUs (Intel Xeon).", "pydefect, finite-size charge corrections, 10 runs: 2 to 4 s each on 4 vCPUs, summing to 26 s.", "Its runs, timed or not, include those on the perfect crystal, and the semilocal search for the defect's structures."]}}